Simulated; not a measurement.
{"formula": "Hf2PtAu6", "space_group": "C2/m", "property": "orbital make-up of the electronic states", "method": {"name": "r²SCAN, with Löwdin's projections of the states", "program": "our DFT code", "known_error": "In our tests on 61 crystals, our DFT code and VASP agreed within 0.05 eV on a centre and 1 point on a share nine times in ten, but another choice of orbitals often changes a share by 10 to 60% of itself, and typically moves a centre by 0.1 eV, or by 0.3 for an early metal's d and 0.7 for a metal's p."}, "notes": ["Our DFT code projects the states on free atoms' orbitals, made orthogonal by Löwdin's method, and our own script averages over energy, so counts and shares are approximate.", "A shell's centre is the mean energy of the middle 80% of its filled states, over all its element's atoms, and its marks are the means around their 10% and 90% points. Its count includes its share of the bonds, so a formally empty shell has one too.", "Energies are from the Fermi level, and states are counted down to −12 eV, or −17 for Hf 5d. A shell may have gaps between its marks, so its centre is a mean and needn't be a level. Weight in a distant band can pull a mark far out, and the centre too.", "Densities of states are of both spins, and are converged to about 5%, except beside narrow peaks and in dips. Those at the Fermi level are averaged over about 0.1 eV, so beside a steep edge they take in its tail.", "The rest of the states lies in shells that aren't named, such as most elements' outer s, or in no orbital, as between the atoms. Most metals' empty p shells aren't projected on, so their neighbours' counts and shares take in part of that weight.", "These states are calculated without spin–orbit coupling, which would split Au 5d, Hf 5d and Pt 5d."], "values": {"filled_shells": {"Hf 5d": {"electrons_per_atom": 3.0, "centre_eV": -3.64, "lower_mark_eV": -6.9, "upper_mark_eV": -0.5}, "Pt 5d": {"electrons_per_atom": 9.0, "centre_eV": -3.93, "lower_mark_eV": -6.3, "upper_mark_eV": -2.1}, "Au 5d": {"electrons_per_atom": 9.6, "centre_eV": -5.1, "lower_mark_eV": -6.8, "upper_mark_eV": -3.2}}, "states_at_the_fermi_level_per_eV_per_atom": 0.36, "mean_states_per_eV_per_atom_in_ranges_from_the_fermi_level": {"−1.5 to 0 eV": 0.35, "−0.3 to 0 eV": 0.34, "0 to 0.3 eV": 0.44, "0 to 1.5 eV": 0.51}, "shares_at_the_fermi_level_percent": {"Hf 5d": 42, "Au 5d": 16, "Pt 5d": 6, "the rest": 36}, "states_at_the_fermi_level_per_eV_per_atom_of_its_element": {"Hf 5d": 0.69, "Pt 5d": 0.19, "Au 5d": 0.084}}, "structure": {"cell": {"a": 13.229, "b": 3.813, "c": 6.994, "beta": 114.3}, "sites": [["Hf", "4i", 0.4414, 0, 0.6829], ["Pt", "2a", 0, 0, 0], ["Au", "4i", 0.1057, 0, 0.6639], ["Au", "4i", 0.2228, 0, 0.3342], ["Au", "4i", 0.3373, 0, 0.0019]], "relaxed_in": "r²SCAN", "starting_structure": "a calculated one from the Alexandria database"}, "ground_state": {"method": "r²SCAN", "program": "our DFT code", "energy_above_hull_meV_per_atom": 100, "magnetic_order": "none"}, "notes_on_the_results": {"notes": ["Within 1.5 eV of the Fermi level the density of states, per eV and atom and averaged over about 0.1 eV, is highest (0.77) at the upper end of that range. Within 1.5 eV of the Fermi level it is lowest (0.27) at +0.65 eV."]}, "run_times": {"this_property": ["Our DFT code, r²SCAN single point with density of states (9 atoms, 600 k-points, 3,564-point k-mesh for the density of states): 1.9 min on 16 vCPUs (Intel Xeon)."]}}